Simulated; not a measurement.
{"formula": "HfS2", "space_group": "R-3m", "property": "point defect", "of": {"defect": "S vacancy"}, "method": {"name": "HSE06 supercell at one k-point, with the atoms held where r²SCAN+rVV10 left them after a search in PBEsol, and corrected for its size", "program": "VASP 6.6.1, with our DFT code for the band gap and the permittivities, and pydefect 0.10.1 for the correction", "known_error": "Seven anion vacancies' levels were 0.5 eV from measured ones on average."}, "notes": ["Charges from +2 to 0 were calculated, in a supercell of 48 atoms whose images lie 10.3 Å apart. There, at one mean-value k-point, away from Γ, VASP relaxed five defect structures with PBEsol, and then, with r²SCAN+rVV10, the best at each charge that the defect held. A relaxation stops, often at its first step in the second functional, once it is predicted to gain under 4 meV more in the first or 8 meV in the second, and that gain is counted. One that runs out of steps may have up to 50 meV left. The size correction (after Kumagai and Oba) uses a static permittivity of 5 to 36 by axis.", "A shallow level's depth isn't the hybrid's own, since the model takes its mass and permittivity from the study in r²SCAN.", "The remaining notes are on the crystal's structure and ground state.", "The gap in r²SCAN+rVV10 is typically 20 to 30% too narrow, by our tests."], "caution": "Some of these results are doubtful; see the notes after them.", "structure": {"cell": {"a": 3.633, "c": 18.021}, "sites": [["Hf", "3a", 0, 0, 0], ["S", "6c", 0, 0, 0.2536]], "relaxed_in": "r²SCAN+rVV10", "starting_structure": "a calculated one from the Alexandria database"}, "values": {"host_band_gap_eV": 1.78, "stable_charges": [2, 1, 0], "further_charges_may_be_stable": true, "transition_levels": [{"charges": "+2/+1", "above_valence_band_eV": 1.7, "below_conduction_band_eV": 0.08, "kind": "shallow donor"}, {"charges": "+1/0", "above_valence_band_eV": 1.76, "below_conduction_band_eV": 0.02, "kind": "shallow donor"}]}, "ground_state": {"method": "r²SCAN+rVV10", "program": "our DFT code", "energy_above_hull_meV_per_atom": 7, "magnetic_order": "none"}, "notes_on_the_results": {"notes": ["VASP then ran HSE06 on two of the defect's structures and on the perfect cell, with the atoms held. Those are the states that were stable in r²SCAN or might become so, and the hybrid hasn't tested any other charge. The valence-band top is the perfect cell's highest level, moved by r²SCAN's step from its k-point to the true top, and the gap of 1.8 eV is HSE06's by our DFT code. These values leave out spin–orbit coupling, which hardly changes the ground state's gap.", "As the Fermi level rises through the gap, the defect's charge goes from +2 to +1, then 0. (+2/+1) is shallow: no deeper state of its electron was found, and a hydrogen-like model with a calculated band mass of 0.48 free-electron masses binds it by roughly 0.076 eV. (+1/0) is shallow: no deeper state of its electron was found, and a hydrogen-like model with a calculated band mass of 0.48 free-electron masses binds it by roughly 0.019 eV. No negative state was found to be stable in the gap.", "Counting from the valence-band top, the study from r²SCAN+rVV10's energies, in the same gap, has (+2/+1) shallow, about 0.076 eV from the conduction-band bottom by a hydrogen-like model; (+1/0) shallow, about 0.019 eV from the conduction-band bottom by a hydrogen-like model.", "At a charge of +2, its 3 nearest Hf (at first 2.54 Å away) move about 0.35 Å outwards.", "In HSE06 some of the charge is in a band at a charge of +1, so that state is left out.", "No run was made at a negative charge, since the search stops where PBEsol shows no level of the defect's own for more electrons, so such a state isn't ruled out.", "These further numbers aren't settled. A state at a charge of +1 isn't counted, since some of the charge is in a band. If it is counted, then by HSE06's own states, at +2 and +1, (+2/+1) lies 0.05 eV below the conduction-band bottom. The energy of so spread an electron depends on the cell. At its one k-point, the perfect crystal's lowest empty level lies 0.33 eV above the conduction-band bottom, and the electron gains up to 0.12 eV by exchange with itself.", "The remaining notes are on the crystal's structure and ground state.", "The crystal lies 7 meV per atom above another structure of this formula, in space group P-3m1."]}, "run_times": {"this_property": ["Our DFT code, r²SCAN single point, 2 runs (3 atoms): 3 s (196 k-points) and 4 s (500 k-points) on 4 vCPUs (AMD EPYC).", "Our DFT code, r²SCAN single point with band energies, 3 runs (3 atoms): from 5 s (196 k-points, bands at 16 k-points) to 6 s (196 k-points, bands at 99 k-points) on 4 vCPUs (AMD EPYC), summing to 16 s.", "Our DFT code, HSE06 single point with band energies (3 atoms, 256 k-points, bands at 3 k-points): 31 s on 16 vCPUs (AMD EPYC).", "Our DFT code, r²SCAN DFPT Γ-point phonons, permittivity and Born charges with their ground state (3 atoms, 242 k-points, further k-points of its own for the field's response): 21 s on 4 vCPUs (AMD EPYC).", "pydefect, finite-size charge corrections, 6 runs: 2 to 3 s each on 4 vCPUs (AMD EPYC), summing to 16 s.", "Its runs, timed or not, include those on the perfect crystal, and the semilocal search for the defect's structures."]}}